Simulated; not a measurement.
{"title": "Selective deposition: H₂ [hydrogen] on what MoF₆ [molybdenum hexafluoride] leaves on amorphous Al₂O₃ with 7.2 OH per nm²", "notation": "A star marks what is bound to the surface. Where an atom is called the face's, it may be the fragment's.", "series": [{"series": "Selective deposition: H₂ [hydrogen] on what MoF₆ [molybdenum hexafluoride] leaves on each surface", "what_changes": "the surface"}, {"series": "Selective deposition: H₂ [hydrogen] on what each precursor leaves on amorphous Al₂O₃ with 7.2 OH per nm²", "what_changes": "the precursor"}, {"series": "Selective deposition: each co-reactant on what MoF₆ [molybdenum hexafluoride] leaves on amorphous Al₂O₃ with 7.2 OH per nm²", "what_changes": "the co-reactant"}], "method": {"slab": "The slab was cut from a glass that the learned potential PET-MAD-S 1.6 quenched from the melt, and that r²SCAN+rVV10 relaxed to zero stress. Its lower part is held, and carries three split water molecules. That potential placed the water, and annealed the slab, and r²SCAN+rVV10 then chose among several forms. It carries the product of the fastest first reaction that was found, MoF₆ → MoF₅* + F*, with one of the face's O pulled off it and onto the Mo in the product's settled form, so that the unit has no bond to the face. For this record DFT relaxed all but the 52 held atoms of the slab's 118 (Al₃₆MoH₁₄O₆₁F₆), in a periodic cell of 10.36 by 10.70 Å at 90° (1.11 nm²) that is 30 Å high.", "dft": "Plane-wave PAW DFT, with a cutoff of 570 eV (around which the plane waves fade out), the Γ point alone, Gaussian smearing of 0.01 eV and a dipole correction. Each gas is one molecule in a box, at the same cutoff. Structures were converged on r²SCAN+rVV10's own forces, to 0.03 eV/Å unless a doubt says otherwise, by our optimiser, in which a learned potential only chooses the next point. Each energy is then a single point with a search for lower electronic states, magnetic ones included. The values in HSE06-D3(BJ), optB88-vdW, rev-vdW-DF2 and ωB97M-V are such single points on r²SCAN+rVV10's structures, and not those methods' own minima or saddles.", "search_for_poses": "The bound state is the lowest unreacted one that the searches for reactions met, so only places near the reacting sites were tried.", "search_for_reactions": "The sorts of reaction were chosen by rule, from the molecule's groups and the face's sites. Each was searched with the potential PET-MAD (PET-MAD-S 1.6, learned from r²SCAN without spin), with D3(BJ) added, from many docked starts at a few sites of each kind, by climbing from half-made bonds and by driving them. A second search with a learned potential proposed further paths. DFT followed the likeliest paths of the likeliest sorts, going by their tops and by how firmly their products are held. A product is its own path's, and a lower one may lie at another site. A saddle has a negative curvature in DFT, and was followed down on both sides. No barrier was searched for between the gas, the bound state and a path's own start. A lower path, or another reaction altogether, may exist.", "warnings": "The optimiser's points go through the program's interface for dynamics, which can warn of a trajectory's energy whenever the search jumps to an unrelated structure. A real change of electronic state at a given structure shows against its single point, and is then listed as a doubt.", "states": "All of these are r²SCAN+rVV10's, unless a key names another method. An atom's number is its place in the cell, and a bonded neighbour is any atom within about 1.3 times the sum of the covalent radii, which at a saddle can be a mere contact. Energies count from the surface before the step, with any arriving gas far away. An imaginary wavenumber is from DFT's curvature along a direction that the optimiser's model gave, so its size is a lower limit. A slab's gap and edges are those of the whole thin slab at its k-points, surface states and underside included, so they aren't the material's own. Where a molecule has no bound empty level, its LUMO is a state of its box. The dipole is the whole cell's, and is positive where its positive end is on top. Lists of vibrations hold the other atoms still, and so can give a smaller imaginary one. Positions are those of the molecule and the atoms that hold it, with the vacuum along +z."}, "known_errors": ["This method's transition states missed our check against measurements: r²SCAN+rVV10 put 18 of 19, mostly of small molecules on silicon and metals, lower against the gas than experiments do, and was off by 0.38 eV on average (76% of their mean size, or 3.7 decades in a rate at 250 °C), and rev-vdW-DF2 by 0.30 eV (59%). A second check judged r²SCAN+rVV10's mean errors by pass marks that we fixed beforehand. Its measurements are mostly of small molecules, and its desorptions mostly of weakly bound ones, near 200 K. The 55 free-energy barriers to desorption from metals were 22% off, mostly too high, which passes, but is no better than guessing one value for all (rev-vdW-DF2 was 30% off, mostly too low, and misses). Without Au and Ag r²SCAN+rVV10's error is 32%, which would miss. The 31 on bare oxides and graphite were 18% off, which passes (rev-vdW-DF2 was 29% off, and misses). The 20 prefactors of desorption were 1.5 decades off, mostly too high, which only just passes, but is no better than guessing one value for all. The 16 free-energy barriers to a first reaction on metals were 26% off, mostly too low, which misses (rev-vdW-DF2 was 26% off, mostly too low, and misses). The 14 free-energy barriers to a layer's decomposition on metals were 51% off, mostly too high, which misses, and is no better than guessing one value for all (rev-vdW-DF2 was 50% off, and misses). The worst was four times too high, in a perfect layer that left its fragments no free site, and 3 more layers gave no value. The 10 chances that a precursor reacts at a collision were 4.2 decades off, too high in 8, which misses, and is no better than guessing one value for all (rev-vdW-DF2 was 4.0 decades off, too high in 8, and misses). About half of those references are our estimates from the dose that saturates a face, whereas the calculation is for its best site. The 12 chances that H₂ or CH₄ reacts at a collision with a metal were 1.6 decades off, too high in 12, which passes (rev-vdW-DF2 was 1.0 decades off, too high in 10, and passes). The 43 full layers' densities were 27% off, which misses. On metals the outcome was right for 42 of 43 molecules that react on heating, and 18 of 27 that leave whole, which misses. Another 5 of its slowest cases hadn't ended. No rate was checked for a precursor of Mo, Ru or Hf, on a native oxide, or for any precursor on a layer.", "In r²SCAN+rVV10, 39 bound states moved by 0.02 eV on average (1% of the binding), and by 0.2 eV at most. The tops of 34 fastest reactions moved by 0.11 eV (11% of the barrier): four were lower by 0.1 to 0.5 eV, and three were higher, the worst by 0.8 and 1.2 eV. Once a slower reaction's top fell by 0.5 eV, which made it the fastest. Both searches share their potentials and their rules for sites, so they can miss the same path.", "Outside the rates, energies are electronic ones, extrapolated to no smearing, with no zero-point, thermal or entropy terms and no spin–orbit coupling. They hold for this slab and coverage, and the slab's size wasn't varied for this case.", "The face is one ideal slab, without steps, defects or impurities other than any that its description names, and it carries one such molecule in each cell.", "These are calculated steps on ideal slabs, and no forecast of whether or where a film grows, even where the methods agree. A rule that we built on such steps called 22 of 50 published cases of selective deposition rightly (44%), where always saying “no selectivity” gets 25.", "The Al₂O₃ slab isn't in its lowest form. The values here count from the slab as it was prepared, unless they say otherwise."], "binding": {"value": {"quantity": "adsorption energy, which is negative where it binds. With its sign turned it's the barrier to desorption, if none lies in the way of adsorption", "eV": {"r²SCAN+rVV10": -0.11, "HSE06-D3(BJ)": -0.12, "optB88-vdW": -0.12, "rev-vdW-DF2": -0.09, "ωB97M-V": -0.12}, "agreement": "The slab's 5 methods with dispersion agree on the sign, and span 0.03 eV, or 27% of r²SCAN+rVV10's value."}, "held_by": "no bond or hydrogen bond, going by distances", "shortest_distances_Å": {"its H to the face's Al": 2.56}, "states": {"the surface alone": {"bonded_neighbours_Å": {"Al89": "O90 1.78, O81 1.85, O71 1.86, O56 1.89, O78 1.91"}, "bader_charges_e": {"Al89": 2.59}, "gap_eV": {"r²SCAN+rVV10": 1.64, "HSE06-D3(BJ)": 2.88}, "band_edges_from_the_vacuum_eV": {"r²SCAN+rVV10": {"highest_filled": -7.18, "lowest_empty": -5.54}, "HSE06-D3(BJ)": {"highest_filled": -8.09, "lowest_empty": -5.21}}, "dipole_e_Å": -0.58}, "the free molecule": {"bonded_neighbours_Å": {"H119": "H120 0.74", "H120": "H119 0.74"}, "bader_charges_e": {"H119": 0.0, "H120": 0.0}, "homo_lumo_gap_eV": {"r²SCAN+rVV10": 10.91, "HSE06-D3(BJ)": 11.49}}, "the bound molecule": {"bonded_neighbours_Å": {"Al89": "O90 1.78, O81 1.86, O71 1.86, O56 1.91, O78 1.92", "H119": "H120 0.75", "H120": "H119 0.75"}, "bader_charges_e": {"Al89": 2.6, "H119": 0.01, "H120": 0.0, "sum over the atoms from the gas": 0.0}, "gap_eV": {"r²SCAN+rVV10": 1.43, "HSE06-D3(BJ)": 2.68}, "dipole_e_Å": -0.54}}, "vibrations": {"method": "r²SCAN+rVV10, harmonic, with imaginary wavenumbers written as negative", "moving_atoms": "H2", "zero_point_energy_less_the_reactants_eV": 0.08, "wavenumbers_per_cm": [4337, 550, 269, 222, 192, 135]}, "positions_Å": "O56 18.93 16.65 13.52; O71 19.17 17.49 15.94; O78 16.80 17.87 14.81; O81 16.33 15.44 14.91; Al89 17.94 16.36 15.12; O90 18.94 14.90 15.37; H119 16.83 16.02 17.43; H120 17.49 16.30 17.64"}, "reactions": [{"sort": "transfer of its hydrogen to the fragment's F", "equation": "MoOF₅* + H₂ → MoHOF₄* + HF", "reacting_bonds": {"where_the_path's_search_began": "at the grafted Mo, with the molecule's hydrogen going straight to the F", "bonds_to_form": ["H120–F115", "Mo112–H119"], "bonds_to_break": ["H119–H120"], "bonds_free_to_break_or_stay": ["Mo112–F115"]}, "outcome": "One saddle was found on the path.", "values": [{"quantity": "barrier, from the bound molecule to the highest saddle", "eV": {"r²SCAN+rVV10": 1.63, "HSE06-D3(BJ)": 1.71, "optB88-vdW": 1.72, "rev-vdW-DF2": 1.65, "ωB97M-V": 1.75}, "agreement": "The slab's 5 methods with dispersion span 0.12 eV, or 7% of r²SCAN+rVV10's value."}, {"quantity": "energy of the highest saddle, from the reactants apart", "eV": {"r²SCAN+rVV10": 1.52, "HSE06-D3(BJ)": 1.59, "optB88-vdW": 1.6, "rev-vdW-DF2": 1.56, "ωB97M-V": 1.63}, "agreement": "The slab's 5 methods with dispersion agree on the sign, and span 0.11 eV, or 7% of r²SCAN+rVV10's value."}, {"quantity": "reaction energy with all the products on the surface, from the reactants apart", "eV": {"r²SCAN+rVV10": 0.52, "HSE06-D3(BJ)": 0.49, "optB88-vdW": 0.62, "rev-vdW-DF2": 0.61, "ωB97M-V": 0.39}, "agreement": "The slab's 5 methods with dispersion agree on the sign, and span 0.23 eV, or 44% of r²SCAN+rVV10's value."}, {"quantity": "reaction energy with the by-product in the gas, from the reactants apart", "eV": {"r²SCAN+rVV10": 1.05, "HSE06-D3(BJ)": 0.97, "optB88-vdW": 1.19, "rev-vdW-DF2": 1.16, "ωB97M-V": 0.78}, "agreement": "The slab's 5 methods with dispersion agree on the sign, and span 0.41 eV, or 39% of r²SCAN+rVV10's value."}, {"quantity": "desorption energy of the by-product, which includes the surface's relaxation afterwards, with no barrier searched for", "eV": {"r²SCAN+rVV10": 0.54, "HSE06-D3(BJ)": 0.48, "optB88-vdW": 0.58, "rev-vdW-DF2": 0.55, "ωB97M-V": 0.38}, "agreement": "The slab's 5 methods with dispersion agree on the sign, and span 0.20 eV, or 37% of r²SCAN+rVV10's value."}], "notes": ["Where two minima follow each other on the path, the saddle between them wasn't located. They can differ in conformation or in bonding."], "states": [{"state": "the path's start", "is": "a minimum", "energy_eV": 0.01, "lengths_Å": {"H120–F115": 7.64, "Mo112–H119": 7.71, "H119–H120": 0.74, "Mo112–F115": 1.87}}, {"state": "intermediate 1", "is": "a minimum", "energy_eV": -0.11, "lengths_Å": {"H120–F115": 3.74, "Mo112–H119": 4.8, "H119–H120": 0.75, "Mo112–F115": 1.87}, "bonded_neighbours_Å": {"Mo112": "O103 1.67, F116 1.83, F115 1.87, F118 1.87, F117 1.91, F114 2.12", "F115": "Mo112 1.87", "H119": "H120 0.75", "H120": "H119 0.75"}, "bader_charges_e": {"Mo112": 3.06, "F115": -0.62, "H119": 0.01, "H120": 0.0}, "gap_eV": {"r²SCAN+rVV10": 1.43, "HSE06-D3(BJ)": 2.68}, "dipole_e_Å": -0.54}, {"state": "the saddle", "is": "a saddle", "energy_eV": 1.52, "lengths_Å": {"H120–F115": 1.15, "Mo112–H119": 1.85, "H119–H120": 0.99, "Mo112–F115": 2.27}, "angles_deg": {"H119–H120–F115": 151, "Mo112–F115–H120": 64, "H120–H119–Mo112": 86, "F115–Mo112–H119": 60}, "imaginary_wavenumber_per_cm": 515, "bonded_neighbours_Å": {"Mo112": "O103 1.66, H119 1.85, H120 2.04, F116 1.87, F118 1.90, F117 1.92, F114 2.03, F115 2.27", "F115": "H120 1.15, Mo112 2.27", "H119": "H120 0.99, Mo112 1.85", "H120": "H119 0.99, F115 1.15, Mo112 2.04"}, "bader_charges_e": {"Mo112": 2.9, "F115": -0.67, "H119": -0.28, "H120": 0.48}, "gap_eV": {"r²SCAN+rVV10": 2.03, "HSE06-D3(BJ)": 3.25}, "dipole_e_Å": -0.58}, {"state": "the path's end", "is": "a minimum", "energy_eV": 0.52, "lengths_Å": {"H120–F115": 0.96, "Mo112–H119": 1.67, "H119–H120": 2.96, "Mo112–F115": 3.91}, "bonded_neighbours_Å": {"Mo112": "H119 1.67, O103 1.71, O109 2.16, F116 1.90, F117 1.93, F118 1.97, F114 2.12", "F115": "H120 0.96", "H119": "Mo112 1.67", "H120": "F115 0.96"}, "bader_charges_e": {"Mo112": 2.77, "F115": -0.76, "H119": -0.15, "H120": 0.74}, "gap_eV": {"r²SCAN+rVV10": 3.25, "HSE06-D3(BJ)": 4.5}, "dipole_e_Å": -0.89, "other_bonds_since_the_reactants": "O109–Mo112 formed"}, {"state": "the surface after the step", "is": "a minimum", "lengths_Å": {"Mo112–H119": 1.66}, "bonded_neighbours_Å": {"Mo112": "H119 1.66, O103 1.68, O109 2.23, F116 1.90, F114 1.97, F118 2.01, F117 2.08", "H119": "Mo112 1.66"}, "bader_charges_e": {"Mo112": 2.73, "H119": -0.14}, "gap_eV": {"r²SCAN+rVV10": 3.26, "HSE06-D3(BJ)": 4.51}, "band_edges_from_the_vacuum_eV": {"r²SCAN+rVV10": {"highest_filled": -7.32, "lowest_empty": -4.07}, "HSE06-D3(BJ)": {"highest_filled": -8.14, "lowest_empty": -3.63}}, "dipole_e_Å": -0.58, "other_bonds_since_the_reactants": "Al68–F117 and O109–Mo112 formed"}, {"state": "the leaving gas", "is": "a molecule of HF", "lengths_Å": {"H120–F115": 0.92}, "bonded_neighbours_Å": {"F115": "H120 0.92", "H120": "F115 0.92"}, "bader_charges_e": {"F115": -0.72, "H120": 0.72}, "homo_lumo_gap_eV": {"r²SCAN+rVV10": 9.74, "HSE06-D3(BJ)": 10.74}}], "vibrations_at_its_top": {"method": "r²SCAN+rVV10, harmonic, with imaginary wavenumbers written as negative", "moving_atoms": "H2F2Mo", "zero_point_energy_less_the_reactants_eV": 0.12, "wavenumbers_per_cm": [1912, 1802, 1223, 1074, 647, 566, 523, 449, 332, 258, 230, 169, 154, 138, -486]}, "positions_Å": {"the saddle": "Mo112 13.22 12.40 18.16; F115 15.05 13.38 17.25; H119 14.23 13.60 19.15; H120 14.80 13.68 18.34", "the surface after the step": "O103 15.05 11.21 17.09; O109 13.20 9.28 16.59; Mo112 13.41 11.33 17.45; F114 12.95 13.25 17.48; F116 13.10 10.13 18.89; F117 13.15 11.96 15.48; F118 11.41 11.17 17.23; H119 13.85 12.03 18.88"}}, {"sort": "transfer of its hydrogen to the fragment's O", "equation": "MoOF₅* + H₂ → MoHF₅(OH)*", "reacting_bonds": {"where_the_path's_search_began": "at the grafted Mo, with the molecule's hydrogen going straight to the O", "bonds_to_form": ["H120–O103", "Mo112–H119"], "bonds_to_break": ["H119–H120"]}, "outcome": "One saddle was found on the path.", "values": [{"quantity": "barrier, from the bound molecule to the highest saddle", "eV": {"r²SCAN+rVV10": 2.24, "HSE06-D3(BJ)": 2.43, "optB88-vdW": 2.36, "rev-vdW-DF2": 2.27, "ωB97M-V": 2.54}, "agreement": "The slab's 5 methods with dispersion span 0.30 eV, or 13% of r²SCAN+rVV10's value."}, {"quantity": "energy of the highest saddle, from the reactants apart", "eV": {"r²SCAN+rVV10": 2.13, "HSE06-D3(BJ)": 2.31, "optB88-vdW": 2.25, "rev-vdW-DF2": 2.18, "ωB97M-V": 2.41}, "agreement": "The slab's 5 methods with dispersion agree on the sign, and span 0.28 eV, or 13% of r²SCAN+rVV10's value."}, {"quantity": "reaction energy with all the products on the surface, from the reactants apart", "eV": {"r²SCAN+rVV10": 1.15, "HSE06-D3(BJ)": 1.18, "optB88-vdW": 1.28, "rev-vdW-DF2": 1.26, "ωB97M-V": 1.12}, "agreement": "The slab's 5 methods with dispersion agree on the sign, and span 0.16 eV, or 14% of r²SCAN+rVV10's value."}], "states": [{"state": "the saddle", "is": "a saddle", "energy_eV": 2.13, "lengths_Å": {"H120–O103": 1.24, "Mo112–H119": 1.84, "H119–H120": 1.03}, "angles_deg": {"H119–H120–O103": 140, "H120–H119–Mo112": 75}, "imaginary_wavenumber_per_cm": 1559, "bonded_neighbours_Å": {"O103": "H120 1.24, Mo112 1.80", "Mo112": "O103 1.80, H119 1.84, H120 1.86, F116 1.85, F115 1.87, F118 1.90, F117 1.97, F114 2.02", "H119": "Mo112 1.84", "H120": "O103 1.24, Mo112 1.86"}, "bader_charges_e": {"O103": -0.85, "Mo112": 2.97, "H119": -0.23, "H120": 0.4, "sum over the atoms from the gas": 0.17}, "gap_eV": {"r²SCAN+rVV10": 1.43, "HSE06-D3(BJ)": 2.57}, "dipole_e_Å": -0.43}, {"state": "the path's end", "is": "a minimum", "energy_eV": 1.15, "lengths_Å": {"H120–O103": 0.96, "Mo112–H119": 1.65, "H119–H120": 1.96}, "bonded_neighbours_Å": {"O103": "H120 0.96, Mo112 1.92", "Mo112": "H119 1.65, F116 1.85, F115 1.86, F118 1.88, F117 1.97, F114 2.03, O103 1.92", "H119": "Mo112 1.65", "H120": "O103 0.96"}, "bader_charges_e": {"O103": -1.05, "Mo112": 2.89, "H119": -0.15, "H120": 0.61, "sum over the atoms from the gas": 0.45}, "gap_eV": {"r²SCAN+rVV10": 1.24, "HSE06-D3(BJ)": 2.46}, "dipole_e_Å": -0.35}]}], "rates": {"about": "Rates are by transition-state theory, from each named method's energies on r²SCAN+rVV10's structures, with a value for each temperature. The spread is the range of the methods' logarithms. rev-vdW-DF2 and optB88-vdW are close kin, so their agreement shows little. Gases are ideal, with their translation, rigid rotation, symmetry number and spin. Calculated vibrations are r²SCAN+rVV10's harmonic ones, of the whole molecule and of the surface's light atoms that it engages. A small imaginary one counts as real, and any under 50 cm⁻¹ is raised to that. Estimated vibrations come from a rule of ours, which turns a gas's rigid motions into soft vibrations and is fitted to calculated ones, so their prefactors are only typical ones. On 919 calculated states, most of them outside that fit, it misses the free energy's thermal part by 12% on average (about 13-fold in a rate at 280 °C), and by far more with bulky ligands, so it's shifted to match a like calculated state where there is one. Where H₂ meets a precursor's fragment, the estimate for a top or an added product is instead the median of the like calculated ones, which misses those by 7% on average. Every site is taken to cover 0.2 nm², to match the calculated one, to ignore its neighbours and to trap each molecule that strikes it while it's empty. Desorption follows from that by detailed balance. “At once” marks a constant over kT/h, about 10¹³ s⁻¹, where this theory fails and no spread is given. A reaction's rate is how fast an unreacted site is converted for good, if that were its only reaction. A product can fall back until its by-product leaves, or until a further step uses it up, which is assumed to take a second. Only the time that a site spends unreacted is counted, so a rate can exceed that step's. The rate includes the wait for a molecule, so it can't exceed the collisions, and methods that all reach that limit may still differ on the barrier. Tunnelling, other conformers and a weakly bound molecule's free gliding are left out, so the spread isn't the whole error. These are single steps on an ideal face, and not rates of growth.", "celsius": [150, 250, 350, 450], "log10_collisions_with_a_site_per_second": [5.3, 5.2, 5.2, 5.1], "the_whole_molecule": {"vibrations": "calculated", "entropy_of_adsorption_J_per_mol_K_at_250_C_and_1_bar": -87, "desorption": {"log10_rate_constant_per_second": {"r²SCAN+rVV10": ["at once", "at once", "at once", "at once"], "rev-vdW-DF2": ["at once", "at once", "at once", "at once"], "optB88-vdW": ["at once", "at once", "at once", "at once"], "HSE06-D3(BJ)": ["at once", "at once", "at once", "at once"], "ωB97M-V": ["at once", "at once", "at once", "at once"]}}, "log10_share_of_sites_taken_if_it_did_not_react": {"r²SCAN+rVV10": [-8.1, -8.2, -8.3, -8.3], "rev-vdW-DF2": [-8.4, -8.4, -8.4, -8.4], "optB88-vdW": [-8.1, -8.2, -8.2, -8.2], "HSE06-D3(BJ)": [-8.0, -8.1, -8.2, -8.2], "ωB97M-V": [-8.0, -8.1, -8.2, -8.2], "spread": [0.4, 0.3, 0.2, 0.2]}}, "reactions": [{"equation": "MoOF₅* + H₂ → MoHOF₄* + HF", "vibrations": "calculated", "over_its_transition_state_from_the_bound_molecule": {"log10_prefactor_per_second_at_250_C": 10.9, "arrhenius_activation_energy_eV_at_250_C": {"r²SCAN+rVV10": 1.6, "rev-vdW-DF2": 1.62, "optB88-vdW": 1.69, "HSE06-D3(BJ)": 1.68, "ωB97M-V": 1.73}, "log10_rate_constant_per_second": {"r²SCAN+rVV10": [-8.1, -4.5, -2.0, -0.2], "rev-vdW-DF2": [-8.4, -4.7, -2.2, -0.4], "optB88-vdW": [-9.2, -5.4, -2.8, -0.9], "HSE06-D3(BJ)": [-9.1, -5.3, -2.7, -0.8], "ωB97M-V": [-9.6, -5.7, -3.0, -1.1], "spread": [1.5, 1.2, 1.0, 0.9]}}, "log10_reverse_rate_constant_per_second": {"r²SCAN+rVV10": [1.9, 4.0, 5.4, 6.4], "rev-vdW-DF2": [2.5, 4.5, 5.8, 6.8], "optB88-vdW": [2.0, 4.1, 5.5, 6.5], "HSE06-D3(BJ)": [0.7, 3.0, 4.6, 5.7], "ωB97M-V": [-1.0, 1.7, 3.4, 4.8], "spread": [3.5, 2.8, 2.4, 2.0]}, "desorption_of_its_by_product": {"log10_prefactor_per_second_at_250_C": 15.7, "arrhenius_activation_energy_eV_at_250_C": {"r²SCAN+rVV10": 0.47, "rev-vdW-DF2": 0.49, "optB88-vdW": 0.52, "HSE06-D3(BJ)": 0.42, "ωB97M-V": 0.32}, "log10_rate_constant_per_second": {"r²SCAN+rVV10": [10.1, 11.2, 11.9, 12.4], "rev-vdW-DF2": [9.9, 11.0, 11.8, 12.3], "optB88-vdW": [9.6, 10.8, 11.6, 12.1], "HSE06-D3(BJ)": [10.7, 11.7, 12.4, 12.8], "ωB97M-V": [11.9, 12.6, "at once", "at once"], "spread": [2.3, 1.8, null, null]}}, "log10_chance_that_a_colliding_molecule_reacts_before_it_leaves": {"r²SCAN+rVV10": [-21.5, -17.9, -15.4, -13.7], "rev-vdW-DF2": [-22.0, -18.3, -15.8, -14.0], "optB88-vdW": [-22.6, -18.7, -16.2, -14.3], "HSE06-D3(BJ)": [-22.4, -18.6, -16.1, -14.2], "ωB97M-V": [-22.9, -19.0, -16.4, -14.5], "spread": [1.4, 1.1, 1.0, 0.8]}, "log10_rate_per_site_per_second_if_it_were_the_only_reaction": {"r²SCAN+rVV10": [-16.3, -12.7, -10.3, -8.5], "rev-vdW-DF2": [-16.8, -13.1, -10.6, -8.8], "optB88-vdW": [-17.3, -13.5, -11.0, -9.1], "HSE06-D3(BJ)": [-17.2, -13.4, -10.9, -9.1], "ωB97M-V": [-17.6, -13.8, -11.2, -9.3], "spread": [1.3, 1.1, 0.9, 0.8]}}, {"equation": "MoOF₅* + H₂ → MoHF₅(OH)*", "note": "By r²SCAN+rVV10 at 150 °C its product mostly falls back, so its rate rests on the assumed further step, and would be higher if that is quicker.", "vibrations": "calculated and estimated", "over_its_transition_state_from_the_bound_molecule": {"log10_prefactor_per_second_at_250_C": 11.1, "log10_rate_constant_per_second": {"r²SCAN+rVV10": [-15.2, -10.2, -6.8, -4.3], "rev-vdW-DF2": [-15.6, -10.5, -7.0, -4.5], "optB88-vdW": [-16.6, -11.3, -7.7, -5.1], "HSE06-D3(BJ)": [-17.4, -12.0, -8.3, -5.6], "ωB97M-V": [-18.7, -13.0, -9.2, -6.4], "spread": [3.5, 2.8, 2.4, 2.1]}}, "log10_rate_per_site_per_second_if_it_were_the_only_reaction": {"r²SCAN+rVV10": [-26.0, -23.1, -21.1, -19.6], "rev-vdW-DF2": [-27.3, -24.1, -21.9, -20.3], "optB88-vdW": [-27.5, -24.3, -22.1, -20.5], "HSE06-D3(BJ)": [-26.4, -23.4, -21.3, -19.8], "ωB97M-V": [-26.7, -22.8, -20.8, -19.4], "spread": [1.5, 1.5, 1.3, 1.1]}}]}, "run_times": ["r²SCAN+rVV10 relaxation, with the learned potential PET-MAD choosing the steps, 10 runs (118 to 120 atoms): 34 to 196 s each on 16 vCPUs (AMD EPYC, Intel Xeon).", "r²SCAN+rVV10 single point, with a search for lower electronic states, 17 runs (118 to 120 atoms): 65 to 464 s each on 16 vCPUs (AMD EPYC, Intel Xeon).", "r²SCAN+rVV10 relaxation of a molecule in the DFT code, with the learned potential PET-MAD choosing the steps, 2 runs (2 atoms): 11 to 17 s each on 8 vCPUs (AMD EPYC).", "r²SCAN+rVV10 single point of a molecule in the DFT code, with a search for lower electronic states, 2 runs (2 atoms): 12 to 14 s each on 8 vCPUs (AMD EPYC).", "search for the step's paths with the learned potential PET-MAD and D3(BJ), 2 runs (120 atoms): 2,274 to 3,284 s each on 16 vCPUs (AMD EPYC, Intel Xeon).", "first guesses at the step's saddles with the learned potential PET-MAD and D3(BJ), 2 runs (120 atoms): 431 to 499 s each on 16 vCPUs (AMD EPYC).", "searches for saddles and their ends with a learned potential, and not DFT, 6 runs (120 atoms): 12 to 160 s each on one shared H100.", "turning groups about their bonds, with no energies, 2 runs: 2 s each on 4 vCPUs (Intel Xeon).", "checks of the proposed structures with the learned potential PET-MAD and D3(BJ), 2 runs (120 atoms): 223 to 298 s each on 8 vCPUs (AMD EPYC, Intel Xeon).", "r²SCAN+rVV10 search for saddles and their ends in the DFT code, with the learned potential PET-MAD choosing the steps, 2 runs (120 atoms): 1,233 to 1,409 s each on 32 vCPUs (AMD EPYC, Intel Xeon).", "anneals by molecular dynamics, and relaxations with a learned potential, and not DFT, 2 runs (118 to 120 atoms): 70 to 74 s each on one shared H100.", "rev-vdW-DF2 single point of a molecule in the DFT code, with a search for lower electronic states, 2 runs (2 atoms): 11 to 14 s each on 8 vCPUs (AMD EPYC).", "optB88-vdW single point of a molecule in the DFT code, with a search for lower electronic states, 2 runs (2 atoms): 9 to 14 s each on 8 vCPUs (AMD EPYC).", "HSE06-D3(BJ) single point of a molecule in the DFT code, with a search for lower electronic states, 2 runs (2 atoms): 13 to 15 s each on 8 vCPUs (AMD EPYC).", "ωB97M-V single point of a molecule in the DFT code, with a search for lower electronic states, 2 runs (2 atoms): 33 to 37 s each on 8 vCPUs (AMD EPYC).", "rev-vdW-DF2 single point, with a search for lower electronic states (118 atoms): 55 s on 16 vCPUs (AMD EPYC).", "optB88-vdW single point, with a search for lower electronic states (118 atoms): 53 s on 16 vCPUs (AMD EPYC).", "HSE06-D3(BJ) single point, with a search for lower electronic states (118 atoms): 18 s on one H100.", "ωB97M-V single point, with a search for lower electronic states (118 atoms): 36 s on one H100.", "rev-vdW-DF2 single points on 4 structures in the DFT code, with a search for lower electronic states (120 atoms): 416 s on 16 vCPUs (Intel Xeon).", "optB88-vdW single points on 4 structures in the DFT code, with a search for lower electronic states (120 atoms): 235 s on 16 vCPUs (AMD EPYC).", "HSE06-D3(BJ) single points on 4 structures in the DFT code, with a search for lower electronic states (120 atoms): 74 s on one H100.", "ωB97M-V single points on 4 structures in the DFT code, with a search for lower electronic states (120 atoms): 135 s on one H100.", "rev-vdW-DF2 single points on 3 structures in the DFT code, with a search for lower electronic states (120 atoms): 155 s on 16 vCPUs (AMD EPYC).", "optB88-vdW single points on 3 structures in the DFT code, with a search for lower electronic states (120 atoms): 152 s on 16 vCPUs (AMD EPYC).", "HSE06-D3(BJ) single points on 3 structures in the DFT code, with a search for lower electronic states (120 atoms): 48 s on one H100.", "ωB97M-V single points on 3 structures in the DFT code, with a search for lower electronic states (120 atoms): 90 s on one H100.", "r²SCAN+rVV10 force constants by finite differences in the DFT code, 7 runs (118 to 120 atoms): 125 to 456 s each on 16 vCPUs (AMD EPYC, Intel Xeon).", "r²SCAN+rVV10 force constants by finite differences in the DFT code, 2 runs (2 atoms): 23 to 47 s each on 8 vCPUs (AMD EPYC, Intel Xeon)."]}